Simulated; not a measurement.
{"formula": "Ba6Ge25", "space_group": "P4_132", "property": "sound speeds, the Debye temperature, and rough estimates of the thermal conductivity", "method": {"name": "Christoffel's equation for sound, starting from the crystal as relaxed in revPBE+D3", "program": "dft", "run_in": "revPBE+D3", "by_quantity": ["Debye temperature, longitudinal speed of sound, transverse speed of sound: revPBE+D3, from the elastic constants"], "in_general": "The elastic constants, from strained cells in the ground state's own method, give the speeds and the Debye temperature. Cahill's model gives the conductivity of a glass, and Slack's formula a rough one for the crystal, with no scattering calculated and the anharmonicity guessed from Poisson's ratio. In our test on 51 measured crystals, with r²SCAN's elastic constants, Slack's was typically off by a factor of 2.6, either way. The ground state's own program gives the stresses. Our own scripts fit the elastic constants to them, and apply the published formulas."}, "caution": "Some of these results are doubtful; see the notes after them.", "structure": {"cell": {"a": 14.507}, "sites": [["Ba", "4a", 0.375, 0.375, 0.375], ["Ba", "8c", 0.0592, 0.0592, 0.0592], ["Ba", "12d", 0.125, 0.191, 0.441], ["Ge", "8c", 0.2238, 0.2238, 0.2238], ["Ge", "8c", 0.8253, 0.8253, 0.8253], ["Ge", "12d", 0.125, 0.8306, 0.0806], ["Ge", "24e", -0.0001, 0.2991, 0.0426], ["Ge", "24e", 0.011, 0.3772, 0.3152], ["Ge", "24e", 0.0848, 0.5842, 0.6503]], "relaxed_in": "revPBE+D3", "starting_structure": "a measured one from the Crystallography Open Database"}, "values": {"longitudinal_sound_speed_of_a_polycrystal_in_km/s": 3.65, "shear_sound_speed_of_a_polycrystal_in_km/s": 2.07, "Debye_mean_of_the_sound_speeds_in_km/s": 2.31, "highest_sound_speed_in_any_direction_in_km/s": 3.67, "lowest_sound_speed_in_any_direction_in_km/s": 2.04, "acoustic_impedance_of_a_polycrystal_in_MRayl": 21.0, "Debye_temperature_from_the_elastic_constants_in_K": 236, "least_lattice_thermal_conductivity_at_300_K_by_Cahill's_model_in_W/(m_K)": 0.49, "lattice_thermal_conductivity_at_300_K_by_Slack's_formula_in_W/(m_K)": null}, "notes_on_the_results": {"notes": ["Sound, from the elastic constants by the DFT code's revPBE+D3: in a polycrystal 3.65 km/s lengthwise and 2.07 in shear, from a bulk modulus of 43.6 GPa, a shear modulus of 24.7 GPa and a density of 5.74 g/cm³. Its acoustic impedance is 21.0 MRayl.", "The three waves' speeds in km/s are 3.62, 2.10 and 2.10 along a. Over all directions they range from 2.04 to 3.67.", "Debye temperature: 236 K, from a mean speed of 2.31 km/s, which is over the single crystal's directions and weights the slowest waves most.", "Cahill's model gives 0.49 W/(m K) at 300 K for the conductivity that its lattice would have as a glass, which is roughly the least that it could have.", "In revPBE+D3 it is a metal, whose electrons carry and scatter heat, so Slack's estimate is left out.", "A strain moves atoms by up to 0.19 Å, so a constant may depend on the strain's size."]}, "run_times": {"this_calculation": ["revPBE+D3 relaxation in a fixed cell for the elastic constants, 4 runs (124 atoms, 5×5×5 k-mesh): from 5.0 h (14 steps) to 19 h (11 steps) on 32 vCPUs, summing to 53 h.", "revPBE+D3 relaxation in a fixed cell for the elastic constants, 3 runs (124 atoms, 5×5×5 k-mesh): from 63 min (5 steps) to 3.8 h (4 steps) on 16 vCPUs, summing to 6.5 h.", "revPBE+D3 single point for the elastic constants (124 atoms, 5×5×5 k-mesh): 18 min on 16 vCPUs (AMD EPYC).", "Together these used 1790 vCPU-hours."]}}